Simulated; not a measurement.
{"formula": "CdS6I2", "space_group": "C2/m", "property": "effective masses", "method": {"name": "r²SCAN+rVV10 without spin–orbit coupling or phonons, as the bare bands' conductivity masses, averaged over each edge's carriers at 300 K", "program": "The DFT code and BoltzTraP2 26.3.1", "known_error": "We have no test on bands as narrow as its holes', whose masses depend strongly on the functional, and whose real carriers often hop as small polarons, while in our tests the electrons' masses of 12 semiconductors were 8% off HSE06's."}, "notes": ["The layers lie in the ac plane.", "A carrier's mass is the harmonic mean over directions.", "The distance to the next band is the least at one k-point, among the states within 0.1 eV of the edge.", "Spin–orbit coupling on its heavy atoms can change the masses markedly.", "Values are capped at 50 mₑ. A heavier mass is only rough, and the interpolation's noise can make it far too light.", "Coordinates of k are in the reciprocal axes of the conventional cell.", "The remaining notes are on the crystal's structure and ground state.", "The gap in r²SCAN+rVV10 is typically 20 to 30% too narrow, by our tests."], "structure": {"cell": {"a": 8.888, "b": 13.401, "c": 4.209, "beta": 92.87}, "sites": [["Cd", "2a", 0, 0, 0], ["S", "4i", 0.3068, 0, 0.1443], ["S", "8j", 0.1105, 0.3764, 0.091], ["I", "4h", 0, 0.1533, 0.5]], "relaxed_in": "r²SCAN+rVV10", "starting_structure": "a calculated one from the Open Quantum Materials Database"}, "values": {"electron_mass_mₑ": 0.64, "electron_masses_by_direction_mₑ": {"along b": 0.37, "at 23° from c": 0.65, "along [101]": 2.2}, "electron_mass_within_layers_mₑ": 1.0, "electron_density_of_states_mass_mₑ": 1.2, "effective_density_of_conduction_states_at_300_K_per_cm3": 3.3e+19, "conduction_bottom_at": "near k = (0.32, 0, −0.47)", "distance_to_the_next_conduction_band_eV": 0.61, "hole_mass_mₑ": 3.7, "hole_masses_by_direction_mₑ": {"along c": 1.4, "along b": 14, "along a": "over 50"}, "hole_mass_within_layers_mₑ": 2.7, "hole_density_of_states_mass_mₑ": 7.0, "effective_density_of_valence_states_at_300_K_per_cm3": 4.7e+20, "valence_top_at": "near k = (0.04, 0.57, −0.5)", "distance_to_the_next_valence_band_eV": 0.21}, "ground_state": {"method": "r²SCAN+rVV10", "program": "dft", "energy_above_hull_meV_per_atom": 40, "magnetic_order": "none"}, "notes_on_the_results": {"notes": ["Holes, whose edge lies at a point near k = (0.04, 0.57, −0.5): 1.37 mₑ along c, 13.9 along b and 56 along a, with a harmonic mean of 3.65. Within the layers the mass runs from 1.37 mₑ along c to 56 along a, with a harmonic mean of 2.67, or 2.66 with the heavier counted as 50. Their density-of-states mass, with all bands and valleys, is 7.04 mₑ. At the edge's own wavevector, the next band lies 0.38 eV lower. Among the states within 0.1 eV of the edge, that vertical distance falls to about 0.21 eV.", "The remaining notes are on the crystal's structure and ground state.", "The crystal's relaxation began in space group P-1 with 9 atoms in the primitive cell, and ended within 0.03 Å of the higher symmetry of space group C2/m."]}, "run_times": {"this_property": ["r²SCAN+rVV10 single point with band energies, 5 runs (9 atoms, 48 k-points): from 10 s (bands at 101 k-points) to 19 s (bands at 320 k-points) on 16 vCPUs (Intel Xeon), summing to 75 s.", "r²SCAN+rVV10 single point with band energies (9 atoms, 48 k-points, bands at 2 k-points): 14 s on 4 vCPUs (Intel Xeon).", "BoltzTraP2, band interpolation and Boltzmann transport (9 atoms, 3 bands, 597 irreducible k-points): 6 s on 4 vCPUs (Intel Xeon).", "Together these used 21 vCPU-minutes."]}}